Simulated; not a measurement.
{"step": "Hf(cyclo[CCHCHCHCH])(NH)Cl* → Hf(cyclo[CCHCHCHCH])Cl* + NH*", "face": "HfN(100)", "about": "Part of a network of reactions for the thermal atomic layer deposition of HfN on itself. The slab was cut from the crystal at rev-vdW-DF2's lattice (a = 4.529 Å), and is 6.9 Å thick, with its lowest 50% of atoms held and Hf and N outermost. In rev-vdW-DF2 it had the lowest surface energy of 6 endings with the film's own formula, of 6 low-index faces that aren't polar, each in its smallest cell. In rev-vdW-DF2's tests of this slab with Cl, CO and an adatom, a finer k-mesh than the energies' moved an energy of adsorption by up to 0.02 eV (1.1%), a wider cell (where the site was the same) by 0.01 eV (0.6%), and more held layers by 0.07 eV (3.0%), where the percentages are of those energies' mean size. Its low work function can bring the program's warning of density in the vacuum, but 7.5 Å more vacuum moved the energies of NH₃, NH₂ and Br by at most 0.001 eV (0.1% of their binding). Vibrations are taken on a rigid slab, so by the reduced mass the stretch of a bond to one of its N, other than H's, can be a quarter or more too low.", "method": "Plane-wave PAW DFT in our DFT code. rev-vdW-DF2 made the structures and vibrations, from starts that learned potentials proposed, and r²SCAN+rVV10, optB88-vdW and RPBE are single points on those structures. optB88-vdW is close kin to rev-vdW-DF2, so their agreement shows little, and RPBE has no dispersion, so it binds large fragments too weakly. A star marks what is adsorbed. Each fragment is alone in its cell on a clean face, where a film that grows is crowded and rough. Energies are electronic, with no zero-point energy unless they say so. The slab is Hf40N40, with its lowest 40 atoms held, in a cell of 1.03 nm² by 25 Å, with a dipole correction. Its k-mesh is 2×2 shifted for structures and 3×3 for energies, which are extrapolated from a Gaussian smearing of 0.2 eV. Each energy had a search for lower electronic states. rev-vdW-DF2's also tested for a magnet, and the other methods have spin only where it found one. Wavenumbers are with the slab held still, so by the reduced mass the stretch of a bond to one of its atoms is too low, by up to about half where that atom is much the lighter. Reactants and products are each at their lowest found, and apart, from runs that aren't among those timed here. Atoms count as bonded within 1.22 times the sum of their covalent radii plus 0.1 Å, and hollows of different stacking aren't told apart.", "search": "The learned potential PET-MAD began 18 scans and 40 guesses with the bonds half made, and refined the lowest, which it also tried at 24 other places. Another learned potential climbed from 32 copies of the lowest tops. DFT tried 2 of the lowest paths, and a lower one may exist. Moves between sites and conformers are taken to be faster than the step. One calculator jumped between all these structures, which is the likely cause of any warning on its trajectory's energy.", "known_errors": ["Against 15 barriers of small molecules on Ru, Rh, Ir and NiAl, derived from measurements (three are those of functionals that match molecular beams, one of them RPBE), the mean absolute error was 0.41 eV (46% of the mean size) in rev-vdW-DF2, 0.50 (55%) in r²SCAN+rVV10, 0.35 (39%) in optB88-vdW and 0.16 (18%) in RPBE. On average rev-vdW-DF2 put the 7 from the gas 0.56 eV (77%) too low, the 5 splittings on the surface 0.29 eV (31%) too low and the 3 recombinations 0.28 eV (22%) too high. In rev-vdW-DF2, 29 differences between them of over 0.2 eV (0.87 on average) were 58% off, and 86% had the right sign. So rev-vdW-DF2 missed our pass mark (0.2 eV and 25%, with differences under 50% off and 85% right in sign). RPBE met it. Trends between faces are barely tested. No measured case had a halogen, a precursor or a large ligand, or was on Mo or a silicide.", "In all 26 whole reactions that were checked against tabulated enthalpies (of metal halides, carbonyls and RuO₄), all four methods put the way from the gaseous precursor to the film too far uphill, by a mean 1.6 to 1.9 eV a molecule (47% to 57% of the mean size). Their spread doesn't show this error, and how it's shared among the steps is unknown.", "A random 162 steps were searched again on PET-MAD alone, about three times as hard and from another seed. In rev-vdW-DF2 its top was over 0.1 eV lower (about 14% of a typical barrier) in 24, and that much higher in 11. Only 10 of the lower ones were converged saddles that lead to the products, and those were at most 0.5 eV lower.", "As a test of the program alone, VASP made r²SCAN+rVV10 single points on the same structures for 1099 steps of smaller fragments without spin. Its barriers differed from our DFT code's by a mean 0.004 eV (0.6% of their mean size), and by at most 0.03."], "outcome": "The top is a saddle that was converged on DFT's forces, with a negative curvature along its mode. DFT relaxations from its two sides gave the structures before and after it. Those could stop at 0.05 eV/Å, so either may be a shelf and no true minimum.", "top_above_the_reactants_eV": {"rev-vdW-DF2": 2.14, "r²SCAN+rVV10": 2.08, "optB88-vdW": 2.09, "RPBE": 2.08, "range": "0.06 eV, 3% of their mean size (0.06 eV without RPBE)"}, "reaction_energy_eV": {"rev-vdW-DF2": 1.73, "r²SCAN+rVV10": 1.64, "optB88-vdW": 1.61, "RPBE": 1.41, "range": "0.32 eV, 20% of their mean size (0.12 eV without RPBE)", "signs": "agree"}, "rates": {"about": "By transition-state theory, at kT/h over the highest in free energy of the top and the two sides, with no tunnelling, diffusion or count of equivalent paths. Where two fragments meet, a constant is per site, and is to be multiplied by both coverages. The adsorbate's atoms vibrate harmonically on a rigid slab, with imaginary modes and those under 50 cm⁻¹ raised to that, which understates the entropy of what is loosely bound.", "°C": [200, 300, 400], "forward": {"rev-vdW-DF2_zero_point_change_to_the_top_eV": -0.02, "rev-vdW-DF2_prefactor_over_the_top_at_300_°C_per_s": "6.4e+12", "log10_rate_constant_per_s": {"rev-vdW-DF2": [-9.8, -5.8, -3.0], "r²SCAN+rVV10": [-9.1, -5.3, -2.6], "optB88-vdW": [-9.2, -5.3, -2.6], "RPBE": [-9.1, -5.3, -2.6], "range": [0.7, 0.5, 0.4], "range_without_RPBE": [0.7, 0.5, 0.4]}}, "backward": {"rev-vdW-DF2_zero_point_change_to_the_top_eV": -0.01, "rev-vdW-DF2_prefactor_over_the_top_at_300_°C_per_s": "1.3e+12", "log10_rate_constant_per_s": {"rev-vdW-DF2": [7.9, 8.6, 9.1], "r²SCAN+rVV10": [7.6, 8.4, 9.0], "optB88-vdW": [7.2, 8.1, 8.7], "RPBE": [5.1, 6.3, 7.2], "range": [2.8, 2.3, 1.9], "range_without_RPBE": [0.7, 0.5, 0.4]}}}, "in_rev-vdW-DF2": {"apart": {"Hf(cyclo[CCHCHCHCH])(NH)Cl*": "Hf to 4 Hf and 1 N; C to 1 Hf; Cl to 1 Hf; N to 1 Hf", "Hf(cyclo[CCHCHCHCH])Cl*": "Hf to 4 Hf and 1 N; C to 1 Hf; Cl to 1 Hf", "NH*": "N to 1 Hf"}, "along_the_path": {"before": {"eV_against_the_top_on_the_structures_mesh": -2.11, "parting_Hf1–N12_Å": 1.99, "bonded": "Hf to 4 Hf and 1 N; C to 1 Hf; Cl to 1 Hf; N to 1 Hf"}, "top": {"eV_against_the_top_on_the_structures_mesh": 0.0, "parting_Hf1–N12_Å": 3.09, "bonded": "Hf to 4 Hf and 1 N; C to 1 Hf; Cl to 1 Hf; N to 2 Hf"}, "after": {"eV_against_the_top_on_the_structures_mesh": -0.16, "parting_Hf1–N12_Å": 3.84, "bonded": "Hf to 4 Hf and 1 N; C to 1 Hf; Cl to 1 Hf; N to 2 Hf"}}, "at_the_top": {"bonds_to_the_slab_Å": {"Hf1–N(s)": [2.16], "Hf1–Hf(s)": [3.03, 3.13, 3.25, 3.36], "C2–Hf(s)": [2.28], "Cl11–Hf(s)": [2.65], "N12–Hf(s)": [2.13, 2.3]}, "own_bonds_Å": {"Hf1–C2": 2.35, "Hf1–C3": 2.4, "C2–C3": 1.45, "Hf1–C5": 2.52, "C3–C5": 1.43, "Hf1–C7": 2.52, "C5–C7": 1.42, "Hf1–C9": 2.41, "C2–C9": 1.45, "C7–C9": 1.43, "Hf1–Cl11": 2.49}, "bader_charge_e": -1.4, "bader_charges_e": {"Hf1": 1.6, "C2": -0.57, "C3": -0.2, "C5": -0.17, "C7": -0.16, "C9": -0.21, "Cl11": -0.72, "N12": -1.36}, "work_function_eV": {"clean": 2.87, "with_it": 3.49}, "d_band_centre_of_the_bonded_atoms_when_clean_eV": 1.44, "moment_of_the_cell_μB": 0.73, "largest_move_of_a_slab_atom_Å": 0.32, "wavenumbers_cm-1": "82i 49 75 79 112 137 142 173 186 247 278 290 322 370 484 591 602 653 762 770 784 811 835 838 858 1003 1008 1041 1096 1137 1255 1316 1370 1395 3090 3099 3115 3129 3265", "structure_Å": "Hf1 0.00 0.00 2.18; C2 -2.19 0.83 2.37; C3 -1.37 1.71 3.16; H4 -1.13 2.75 2.90; C5 -0.87 1.04 4.31; H6 -0.21 1.45 5.07; C7 -1.37 -0.29 4.28; H8 -1.17 -1.07 5.02; C9 -2.18 -0.42 3.11; H10 -2.74 -1.31 2.84; Cl11 2.08 -1.30 2.56; N12 2.11 2.21 1.71; H13 1.83 2.97 2.35; Hf(s) 0.81 1.99 0.04; Hf(s) 1.83 -1.18 -0.07; Hf(s) -2.31 0.92 0.09; Hf(s) -1.28 -2.17 -0.04; N(s) -0.22 -0.08 0.03; Hf(s) 3.66 2.83 0.13"}}, "run_times": ["a search for a fragment's poses with the learned potential PET-MAD (93 atoms): 759 s on 16 vCPUs (AMD EPYC).", "a search for a step's saddles with the learned potential PET-MAD (93 atoms): 471 s on 16 vCPUs (Intel Xeon).", "rev-vdW-DF2 search for a saddle and its ends in our DFT code, with the learned potential PET-MAD choosing the steps (93 atoms): 1,645 s on 16 vCPUs (AMD EPYC).", "rev-vdW-DF2 relaxation of a slab in our DFT code (80 atoms): 41 s on 16 vCPUs (AMD EPYC).", "rev-vdW-DF2 single point on a slab in our DFT code, with a search for lower electronic states, 3 runs (80 to 93 atoms): 50 to 641 s each on 16 vCPUs (AMD EPYC, Intel Xeon).", "r²SCAN+rVV10 single point on a slab in our DFT code, with a search for lower electronic states, 2 runs (80 to 93 atoms): 185 to 1,016 s each on 16 vCPUs (AMD EPYC).", "optB88-vdW single point on a slab in our DFT code, with a search for lower electronic states, 2 runs (80 to 93 atoms): 68 to 2,087 s each on 16 vCPUs (AMD EPYC, Intel Xeon).", "RPBE single point on a slab in our DFT code, with a search for lower electronic states, 2 runs (80 to 93 atoms): 60 to 458 s each on 16 vCPUs (AMD EPYC).", "searches for saddles and their ends with a learned potential, and not DFT (93 atoms): 18 s on one shared H100.", "rev-vdW-DF2 force constants of an adsorbate by finite differences in our DFT code, 3 runs (93 atoms): 984 to 1,266 s each on 16 vCPUs (AMD EPYC, Intel Xeon)."]}